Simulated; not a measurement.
{"formula": "Ba4PdGa4", "space_group": "P4_2/nmc", "property": "relaxed structure and formation energy", "method": {"name": "r²SCAN", "program": "dft", "known_error": "On alloys and other crystals with few anions or none in our tests, it missed measured formation enthalpies by 0.05 eV per atom and volumes by 1.5% on average. Its competing phases and elements may have used any of our builds. Put on one zero, their energies agreed within 0.13 meV per atom in nine of ten, but about one magnetic run in fifty ended in another state."}, "notes": ["A learned potential took the relaxation's first steps, and DFT finished it. No distortion of lower symmetry was looked for, except any that an order of spins or orbitals brings, so the crystal may be unstable against one.", "The hull is built from a list of measured and predicted phases of these elements, in the same method. Most of those were relaxed by a learned potential and then loosely by DFT, which in a few left the potential's cell as it was.", "In our tests the cohesive energies of 22 transition metals missed by 0.4 eV per atom on average, and a compound carries its elements' errors in proportion.", "The formation energy is relative to bcc Ba, fcc Pd (ferromagnetic in r²SCAN, unlike the real metal; the moments lower that metal by about 10 meV per Pd atom) and α-Ga.", "Our list of phases has no other structure of this formula, so none was compared.", "In an intermetallic compound, boride, carbide or silicide of a transition metal, the gap in r²SCAN can be too wide as well as too narrow."], "caution": "Some of these results are doubtful; see the notes after them.", "structure": {"origin_choice": 2, "cell": {"a": 9.425, "c": 6.553}, "sites": [["Ba", "8g", 0.25, 0.0432, 0.0829], ["Pd", "2a", 0.75, 0.25, 0.75], ["Ga", "8g", 0.25, 0.5985, 0.6115]], "relaxed_in": "r²SCAN", "before_relaxation": {"source": "a calculated one from the Alexandria database", "space_group": "P4_2/nmc", "origin_choice": 2, "cell": {"a": 9.55, "c": 6.59}, "sites": [["Ba", "8g", 0.25, 0.044, 0.0779], ["Pd", "2a", 0.75, 0.25, 0.75], ["Ga", "8g", 0.25, 0.5973, 0.6082]]}}, "values": {"formation_energy_eV_per_atom": -0.51, "energy_above_hull_meV_per_atom": 50, "cohesive_energy_eV_per_atom": 3.13, "band_gap_eV": 0.15, "gap_is_direct": false, "least_direct_gap_eV": 0.3, "density_g_per_cm3": 5.33, "volume_Å3_per_atom": 32.34, "magnetic_order": "none", "dimensions_of_bonding": 3, "is_polar": false, "nearest_neighbours_Å": {"Ga–Ga": 2.71, "Pd–Ga": 2.77, "Ba–Pd": 2.97}, "neighbours": {"Ba": "1 Pd at 2.97 Å and 6 Ga at 3.36 to 3.82 Å", "Pd": "4 Ga at 2.77 Å and 4 Ba at 2.97 Å", "Ga": "3 Ga (2 at 2.71 and 1 at 2.86 Å), 1 Pd at 2.77 Å and 6 Ba at 3.36 to 3.82 Å"}, "shortest_distances_of_other_pairs_Å": {"Ba–Ba": 3.9}, "lowest_mixture_of_other_formulas": [{"formula": "Ba8Ga7", "space_group": "P2_13", "share_of_atoms": 0.385, "formation_energy_eV_per_atom": -0.468, "structure_is_from": "the Materials Project"}, {"formula": "BaPdGa", "space_group": "P2_13", "share_of_atoms": 0.333, "formation_energy_eV_per_atom": -0.705, "structure_is_from": "Alexandria"}, {"formula": "Ba5Ga6", "space_group": "P6_3/mcm", "share_of_atoms": 0.282, "formation_energy_eV_per_atom": -0.515, "structure_is_from": "the Materials Project"}], "energy_above_that_mixture_meV_per_atom": 50}, "notes_on_the_results": {"notes": ["With a gap as narrow as this crystal's, r²SCAN can put the wrong valley lowest, as it does in Ge.", "No moments survive from a start with parallel spins.", "The band gap is indirect, from a point near k = (0.38, 0, 0) to a point near k = (0.5, 0.5, 0.17). The least direct gap lies at M. Here k is in the reciprocal axes of the conventional cell."]}, "run_times": {"relaxation_and_ground_state": ["The learned potential PET-MAD, first guess at the structure, which DFT may not use (18 atoms): 10 s on 4 vCPUs (AMD EPYC).", "r²SCAN single point, 5 runs (18 atoms): from 18 s (24 k-points, light settings) to 43 s (16 k-points, spin-polarised) on 4 vCPUs (Intel Xeon), summing to 2.9 min.", "r²SCAN relaxation (18 atoms, 45 k-points, 5 steps): 13 s on 16 vCPUs (Intel Xeon).", "r²SCAN single point with band energies, 4 runs (18 atoms, 54 k-points): from 22 s (bands at 43 k-points) to 32 s (bands at 61 k-points) on 16 vCPUs (Intel Xeon), summing to 1.7 min.", "Together these used 43 vCPU-minutes."]}}